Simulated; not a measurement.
{"formula": "BiCuO3", "space_group": "Pnma", "property": "Seebeck coefficient against doping and temperature", "of": {"carriers": "holes"}, "method": {"name": "Boltzmann equation at a constant relaxation time, on r²SCAN's bands with spin–orbit coupling", "program": "The DFT code and BoltzTraP2 26.3.1", "known_error": "In our tests on 18 doped crystals with gaps under 1 eV in r²SCAN, it missed 76 measured coefficients by 24 μV/K in the median, and nine in ten by under 100. Our checks add no k-points between the lines that a note describes, so a value can occasionally be off by several times what they show, above all where many bands cross near an edge, as in a supercell."}, "notes": ["Each mass is that of one parabolic band with as many holes and the same conductivity or Seebeck coefficient. Those are of the holes alone, and count the undoped crystal's own among them.", "The values without an axis are for grains of all orientations side by side.", "While one sign of carrier conducts, the coefficient depends on how the relaxation time changes with energy, and not on its length. The second set of values has scattering in proportion to the density of states, which in doped crystals missed measurements by more, nearly always falling short, and sometimes had the wrong sign.", "Doping only moves the Fermi level in the static crystal's bands, which is crude at 10²¹ per cm³. Phonon drag and polarons are left out, and whether the crystal can be so doped or so heated isn't calculated.", "The remaining notes are on the crystal's structure and ground state.", "r²SCAN binds monovalent Cu in oxides too weakly against divalent Cu and the metal, by about 0.1 eV for each Cu atom in our test against measurement. So it makes Cu₂O unstable against CuO and Cu, though the real one is stable.", "r²SCAN puts Cu's and Ag's filled d levels too high, so such a compound's gap is typically 0.8 to 1.5 eV too narrow, and can close."], "caution": "Some of these results are doubtful; see the notes after them.", "structure": {"cell": {"a": 8.892, "b": 6.124, "c": 5.299}, "sites": [["Bi", "4c", 0.1832, 0.25, 0.5123], ["Cu", "4a", 0, 0, 0], ["O", "4c", 0.4266, 0.25, 0.6507], ["O", "8d", 0.1701, 0.4963, 0.8163]], "relaxed_in": "r²SCAN", "starting_structure": "a calculated one from the Alexandria database"}, "values": {"net_doping_per_cm3": [1e+18, 1e+19, 1e+20, 1e+21], "seebeck_coefficient_microvolt_per_K": {"300 K": [709, 510, 312, 121], "600 K": [519, 574, 380, 185], "900 K": [-42, 193, 408, 225]}, "seebeck_coefficient_with_scattering_by_density_of_states_microvolt_per_K": {"300 K": [707, 509, 311, 111], "600 K": [540, 547, 351, 146], "900 K": [-1, 212, 367, 178]}, "seebeck_coefficient_by_axis_microvolt_per_K": {"a": {"300 K": [665, 467, 270, 100], "600 K": [207, 540, 352, 166], "900 K": [-340, null, 371, 220]}, "b": {"300 K": [725, 526, 327, 128], "600 K": [572, 588, 393, 197], "900 K": [47, 270, 424, 238]}, "c": {"300 K": [718, 519, 320, 121], "600 K": [630, 573, 376, 178], "900 K": [152, 336, 402, 211]}}, "conductivity_over_relaxation_time_1e18_per_ohm_m_s": {"300 K": [0.0077, 0.077, 0.77, 7.9], "600 K": [0.01, 0.077, 0.77, 7.7], "900 K": [0.15, 0.16, 0.72, 6.9]}, "conductivity_over_relaxation_time_by_axis_1e18_per_ohm_m_s": {"a": {"300 K": [0.0051, 0.051, 0.49, 3.7], "600 K": [0.0062, 0.038, 0.37, 3.3], "900 K": [0.14, 0.12, 0.32, 2.9]}, "b": {"300 K": [0.0092, 0.092, 0.93, 10], "600 K": [0.013, 0.1, 1.0, 11], "900 K": [0.18, 0.21, 1.0, 9.9]}, "c": {"300 K": [0.0089, 0.089, 0.9, 9.7], "600 K": [0.011, 0.092, 0.91, 9.1], "900 K": [0.13, 0.15, 0.82, 7.7]}}, "undoped_seebeck_coefficient_microvolt_per_K": {"600 K": -145, "900 K": -70}, "undoped_seebeck_coefficient_with_scattering_by_density_of_states_microvolt_per_K": {"600 K": -48, "900 K": -28}, "undoped_seebeck_coefficient_by_axis_microvolt_per_K": {"a": {"600 K": -508, "900 K": -358}, "b": {"600 K": -50, "900 K": 18}, "c": {"600 K": 149, "900 K": 125}}, "undoped_conductivity_over_relaxation_time_1e18_per_ohm_m_s": {"600 K": 0.0073, "900 K": 0.15}, "undoped_conductivity_over_relaxation_time_by_axis_1e18_per_ohm_m_s": {"a": {"600 K": 0.0072, "900 K": 0.14}, "b": {"600 K": 0.0086, "900 K": 0.18}, "c": {"600 K": 0.0061, "900 K": 0.12}}, "undoped_carriers_of_each_sign_per_cm3": {"600 K": 3.9e+17, "900 K": 9.3e+18}, "fermi_level_below_the_valence_band_top_eV": {"300 K": [-0.16, -0.1, -0.04, 0.05], "600 K": [-0.35, -0.24, -0.12, 0.03], "900 K": [-0.4, -0.36, -0.22, -0.02]}, "conductivity_mass_in_electron_masses": {"300 K": [3.6, 3.6, 3.6, 3.6], "600 K": [3.7, 3.7, 3.7, 3.7], "900 K": [4.0, 4.0, 4.0, 4.1]}, "seebeck_mass_in_electron_masses": {"300 K": [5.3, 5.3, 5.2, 4.5], "600 K": [4.5, 4.5, 4.4, 4.2], "900 K": [4.1, 4.1, 4.1, 4.0]}, "highest_power_factor_over_relaxation_time_1e10_W_per_m_K2_s": {"300 K": 12, "600 K": 26, "900 K": 35}, "doping_at_that_power_factor_per_cm3": {"300 K": 6e+20, "600 K": 1e+21, "900 K": 1e+21}, "seebeck_coefficient_at_that_power_factor_microvolt_per_K": {"300 K": 161, "600 K": 185, "900 K": 225}, "gap_of_these_bands_eV": 0.8}, "ground_state": {"method": "r²SCAN", "program": "dft", "energy_above_hull_meV_per_atom": 28, "magnetic_order": "none"}, "notes_on_the_results": {"notes": ["The undoped crystal's own electrons and holes change the coefficient by 10 μV/K or more up to 10¹⁸ per cm³ at 600 K and up to 10²⁰ at 900 K, and the second set's often at heavier doping and lower temperature too. Those values, of which some even have their sign reversed, hang on the gap, and on giving electrons and holes the same relaxation time. r²SCAN usually makes a gap too narrow.", "The bands have a gap of 0.80 eV, against a gap of 0.81 eV without spin–orbit coupling.", "Within 0.3 eV of their top, the valence bands have maxima at a point near k = (0.35, 0.05, 0) (one valley), at a point near k = (0.31, 0, 0.04) (2 valleys, 0.19 eV lower), at the zone-boundary point k = (0.5, 0.5, 0.5) (one valley, 0.25 eV lower) and at the zone-boundary point k = (0.5, 0.5, 0.5) (one valley, 0.27 eV lower). Here k is in the reciprocal axes of the conventional cell. Valleys with a barrier of under 15 meV between them count as one. Where two bands cross, the interpolation can make the crossing look like a valley.", "The sums count the calculated bands' states within 1.2 eV of the band edges, with BoltzTraP2's limit on the Fermi function's argument (fd._FD_XMAX) set to 60. For the second set, our script finds the mean squared velocity at each energy in bins of 0.005 meV, on up to eight randomly shifted k-meshes.", "BoltzTraP2 interpolated the bands from 396 k-points that symmetry leaves distinct, and misses further points near the edges by about 1 meV. The crystal's lattice planes lie up to 8.9 Å apart, so each k-point near a band edge was put on a line of 12 across the zone, at right angles to those planes. As a check, the sums were repeated with lines of half as many, and with a Fourier series that is smoother from one line to the next, each time with other random shifts. That changes the given tables of Seebeck coefficients and conductivities by 5% or less, with a coefficient's size taken as at least 86 μV/K and at most 500. Any that it changes by over 5%, or doesn't give, is null, as is an axis's coefficient wherever its conductivity is. So is any mass or power factor that rests on one, or itself changes by over 10%, or whose best doping isn't settled.", "The undoped values hang on the gap, and the coefficient above all on the assumption that electrons and holes have the same relaxation time. At 300 K so few carriers cross the gap that they aren't given.", "The highest power factor is sought among the dopings of 10¹⁷ to 10²¹ per cm³ that give the coefficient the carriers' own sign, and leave the Fermi level within 0.5 eV of the gap. At 600 and 900 K it is still rising at one of those limits.", "The remaining notes are on the crystal's structure and ground state.", "The crystal's relaxation moved far from the starting structure."]}, "run_times": {"this_property": ["r²SCAN+SOC single point with band energies, 3 runs (20 atoms, 72 k-points): from 21 s (bands at 9 k-points) to 97 s (bands at 163 k-points) on 16 vCPUs (AMD EPYC), summing to 2.6 min.", "r²SCAN+SOC single point with band energies, 2 runs (20 atoms, 72 k-points, bands at 120 k-points): 2.3 to 2.7 min each on 16 vCPUs (Intel Xeon).", "BoltzTraP2, band interpolation and Boltzmann transport, 3 runs (20 atoms, 14 bands): from 11 s (396 irreducible k-points) to 20 s (220 irreducible k-points) on 4 vCPUs (AMD EPYC), summing to 50 s.", "BoltzTraP2, band interpolation and search for valleys (20 atoms, 14 bands, 162 irreducible k-points): 2 s on 4 vCPUs (Intel Xeon).", "Together these used 2.1 vCPU-hours."]}}